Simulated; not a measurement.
{"formula": "Mn2CrSbO6", "space_group": "P2_1/c", "property": "refractive index and optical absorption", "method": {"name": "r²SCAN+U by independent particles, moved to HSE06's gap, without excitons, local fields, phonons or spin–orbit coupling", "program": "dft", "known_error": "We have no test on magnets, and in our tests on 54 other crystals with direct gaps over 1.2 eV, it missed the refractive index measured below the gap by 3% on average."}, "notes": ["In a magnet one shift for all transitions is crude, and those within an ion's own shell, which colour many such crystals, are missing. If p, d or f levels of Sb form a band edge, spin–orbit coupling mixes them, which can brighten a weak or forbidden transition, though not one that parity forbids, and can shrink the spread between polarisations.", "The onsets share the error of HSE06's gap. In our tests on 44 magnetic insulators of 3d metals, HSE06 missed the measured gap, mostly an edge of absorption, by 0.7 eV on average, and was usually too wide.", "The remaining notes are on the crystal's structure and ground state.", "In our tests on oxides, the gap in r²SCAN with a U missed measured ones by 0.5 eV on average, and was about as often too wide as too narrow.", "r²SCAN+U can choose the wrong magnetic order, or give one to a crystal that really has none."], "structure": {"cell": {"a": 5.225, "b": 5.375, "c": 9.17, "beta": 124.25}, "sites": [["Mn", "4e", 0.2334, 0.0517, 0.7471], ["Cr", "2a", 0, 0, 0], ["Sb", "2d", 0.5, 0, 0.5], ["O", "4e", 0.1291, 0.1915, 0.4395], ["O", "4e", 0.2472, 0.694, 0.4344], ["O", "4e", 0.3714, 0.0543, 0.2512]], "relaxed_in": "r²SCAN+U (U = 1.7 eV on Mn and 1 eV on Cr)", "starting_structure": "a measured one from the Crystallography Open Database"}, "values": {"refractive_index_at_long_wavelengths": 2.08, "electronic_permittivity": 4.31, "refractive_index_at_589_nm": 2.13, "birefringence_at_long_wavelengths": 0.003, "birefringence_at_589_nm": 0.002, "abbe_number": 27, "onset_of_direct_absorption_at_1_per_μm_eV": 3.74, "onset_above_band_gap_eV": 0.2, "onset_of_direct_absorption_at_10_per_μm_eV": 4.9, "direct_absorption_at_589_nm_per_μm": 0, "efficiency_of_an_ideal_solar_cell_0.5_μm_thick_by_direct_absorption_percent": 0.4}, "ground_state": {"method": "r²SCAN+U", "program": "dft", "energy_above_hull_meV_per_atom": 31, "magnetic_order": "antiferromagnetic"}, "notes_on_the_results": {"notes": ["Every transition is moved up by 1.08 eV, which makes the least direct gap 3.65 eV, as in HSE06. The band gap in HSE06 is 3.54 eV, and without phonons nothing is absorbed between the two.", "The transition across r²SCAN+U's least direct gap is forbidden or nearly so: its Kane energy 2|p|²/m is under 0.01 eV. The first transition at that point whose mean Kane energy is 1 eV or more lies 1.73 eV higher.", "Some polarisation reaches 1 per μm at 3.69 eV, and at 3.78 eV all of them do, a spread of 0.09 eV. The first polarisation lies along b and the last at 48° from a, 90° apart.", "Up to 11 eV, the mean ε₂, smoothed, has a peak of 4.6 at 7.7 eV."]}, "run_times": {"this_property": ["HSE06 single point with band energies (40 atoms, 16 k-points, bands at 2 k-points, spin-polarised): 78 s on 32 vCPUs (AMD EPYC).", "r²SCAN+U single point with independent-particle optics, 2 runs (40 atoms, 96 k-points, spin-polarised): 2.2 min (1 k-point for the optics, 118 empty bands) and 1.7 h (161 empty bands) on 16 vCPUs (AMD EPYC).", "Together these used 29 vCPU-hours."]}}